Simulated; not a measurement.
{"title": "First ligand exchange, on amorphous InGaZnO₄ with 6.9 OH per nm²: GaCl₃ monomer binds at O–H and loses Cl as HCl", "sort": "first ligand exchange", "process": "Steps of this sort occur in a precursor's half-cycle of atomic layer deposition. These molecules and this surface are one of many combinations that were calculated for comparison, and need not be a working process.", "equation": "O–H* + GaCl₃ → O–GaCl₂* + HCl", "notation": "A star marks what is bound to the surface. GaCl₃ arrives as a monomer. Such compounds can form dimers or chains, and the energies leave out what it takes to part those.", "surface": "amorphous InGaZnO₄ with 6.9 OH per nm²", "molecules": ["GaCl₃, gallium trichloride", "HCl, hydrogen chloride"], "series": [{"series": "on several surfaces: GaCl₃ monomer binds at X–H and loses Cl as HCl", "what_changes": "the surface", "here": "amorphous InGaZnO₄ with 6.9 OH per nm²"}, {"series": "on amorphous InGaZnO₄ with 6.9 OH per nm²: MCl₃ binds at O–H and loses Cl as HCl", "what_changes": "the central atom M", "here": "Ga (monomer)"}, {"series": "on amorphous InGaZnO₄ with 6.9 OH per nm²: GaL₃ binds at O–H and loses L as HL", "what_changes": "the ligand L", "here": "Cl (monomer)"}], "method": {"slab": "The slab was cut from a glass that the learned potential PET-MAD-S 1.6 quenched from the melt, and that r²SCAN+rVV10 relaxed to zero stress. Its lower part is held, and carries three split water molecules. That potential placed the water, and annealed the slab, and r²SCAN+rVV10 then chose among several forms. This is one patch of 1.2 nm² of one glass, whose sites differ from each other and from other patches'. For this record DFT relaxed all but the 49 held atoms of the slab's 105 (Ga₁₂In₁₂Zn₁₂H₁₄O₅₅), in a periodic cell of 10.83 by 10.76 Å at 88° (1.16 nm²) that is 27.5 Å high. Any DFT that went into making the slab beforehand, as for its lattice constants, was done in our DFT code, another plane-wave PAW code.", "dft": "Plane-wave PAW DFT in VASP 6.6.1, with a cutoff of 500 eV, the Γ point alone, Gaussian smearing of 0.01 eV and a dipole correction. Each gas is one molecule in a box, at the same cutoff. The PAW datasets are VASP's Cl_h, Ga_d, H_GW, In_d, O_GW_new and Zn_GW, whose projectors are applied in real space on slabs. Structures were converged on r²SCAN+rVV10's own forces, to 0.03 eV/Å unless a doubt says otherwise, by our optimiser, in which a learned potential only chooses the next point. Each energy is then a single point from a fresh start, with its total moment held at a whole number. Where a closed shell on a slab had orbitals that polarise easily, or a narrow gap, a start with opposed moments was tried too, and a triplet if that won, if the gap was narrow or, in r²SCAN+rVV10, if one atom had filled and empty levels close together. A molecule with a small gap was tried at other total moments. Other methods began from r²SCAN+rVV10's moments, and on a slab kept an open shell's total. The lowest state is given, and that search can miss a lower one. The values in HSE06-D3(BJ), rev-vdW-DF2 and RPBE are such single points on r²SCAN+rVV10's structures, and not those methods' own minima or saddles. RPBE has no dispersion term, so can put a state that dispersion binds, as it does a large adsorbed molecule, far too high. Short launches in RPBE start each run, seed its spins, and print the charges of r²SCAN+rVV10's orbitals, which they then hold still. Their energies and forces, of which VASP can warn, aren't used.", "search": "Paths were searched with the potential PET-MAD (PET-MAD-S 1.6, learned from r²SCAN without spin), with D3(BJ) added. From 32 choices of reacting atoms it relaxed 199 poses with the bonds half made, tried to climb from 33 of them to saddles, and drove the bonds from 20 other starts, and found 14 paths, repeats included. The choices were of these sorts: at an OH bonded to one Ga, with that group's own hydrogen; at an OH bonded to two Zn, with that group's own hydrogen; at an OH bonded to one Ga and one In, with that group's own hydrogen; at an OH bonded to one Ga, with the proton of a neighbour, an OH bonded to one Ga; at an OH bonded to two Zn, with the proton of a neighbour, an OH bonded to one In and one Zn; at an OH bonded to one Ga, with the proton of a neighbour, an OH bonded to two Zn; at an OH bonded to one Ga and one In, with the proton of a neighbour, an OH bonded to one Ga and one In; at an OH bonded to one Ga and one In, with that group's own hydrogen, from a start that also touches an OH bonded to two Zn; and 3 more. A second learned potential made 175 further searches for saddles and relaxed 200 poses of the adsorbed gas. 5 of the lowest paths were then tried in DFT. The record gives one that runs downhill from the gas if there is one, and otherwise the lowest, preferring those without side reactions. Each saddle has a negative curvature in DFT, and was followed down on both sides. A lower path, or another reaction altogether, may exist. Any barrier between the gas and the path's start wasn't searched for in DFT.", "zero_point_terms": "They are harmonic, from the vibrations of 11 atoms at and around the reacting bonds, with all the others held. Each is for r²SCAN+rVV10's own states, and needn't suit a method whose value is between others. DFT's are from central differences of 0.03 Å, which soften the turning of an X–H, so that a free H₂'s or HF's reads up to about 200i cm⁻¹. "}, "known_errors": ["This sort of step missed our check against measurements. Against 4 measured apparent activation energies, of silanes with silica's OH and of water with Al–CH₃, with zero-point terms added, r²SCAN+rVV10 was off by 0.27 eV on average (31% of their mean size), and too low in 2. On the same structures the error was 0.26 eV (30%) in HSE06-D3(BJ), 0.28 eV (33%) in rev-vdW-DF2, 0.48 eV (56%) in RPBE. Of 5 differences over 0.3 eV between those cases, r²SCAN+rVV10 had the right sign in 3, and was off by 0.45 eV (55%) on average. One reference was measured in supercritical CO₂, and one is our slope through two measured rates. No barrier of a metal precursor, or on a nitride, was checked. As a rough test of energies, one molecule's ligand exchanges in r²SCAN+rVV10 released this share of a whole cycle's measured heat, which includes the film's condensation: 72% for Al₂O₃. These checks, and any counts of repeated searches, are from calculations in our DFT code, another code. On our DFT code's structures for 81 cases, VASP's barriers and energies differed from that code's by a mean 0.016 eV in r²SCAN+rVV10 (1.4% of their mean size), by 0.009 eV or less in HSE06-D3(BJ) and RPBE (under 1%), and by 0.031 eV in rev-vdW-DF2 (3%). In the 38 quickest of 64 cases that were repeated whole, r²SCAN+rVV10's values differed by a median 0.013 eV (1%). But three of those searches ended with another path or site, and had values up to fourfold, or 1.5 eV, apart.", "In 97 random steps of this kind, searched with one potential, a second search with twice the tries found a path more than 0.1 eV lower, or one with no barrier, in 16, where barriers averaged 0.9 eV. Three slower ones hadn't ended, and neither search can find a mechanism that wasn't among its routes.", "In our DFT code, a finer k-mesh moved barriers and reaction energies by under 0.01 eV on average (under 1%), and by 0.17 eV at most.", "Energies are electronic ones, extrapolated to no smearing, with no zero-point, thermal or entropy terms and no spin–orbit coupling. They hold for this slab and coverage, and the slab's size wasn't varied for this case."], "reacting_bonds": {"site_and_mechanism": "at an OH bonded to one Ga and one In, with that group's own hydrogen, from a start that also touches an O atom bonded to two Ga and one Zn", "bonds_to_form": ["H96–Cl108", "Ga106–O82"], "bonds_to_break": ["O82–H96"], "pairs_that_the_search_drew_together": ["Ga106–O69"], "bonds_free_to_break_or_stay": ["Ga106–Cl108"]}, "outcome": "Two saddles were found on the path. The path's largest rise is from the adsorbed complex to the products apart.", "values": [{"quantity": "barrier", "definition": "The energy of saddle 1 less that of the adsorbed complex. It's the path's largest rise from a minimum to a later saddle. The path itself starts 0.11 eV above the latter, and no barrier between those two was calculated.", "eV": {"r²SCAN+rVV10": 1.25, "HSE06-D3(BJ)": 1.18, "rev-vdW-DF2": 1.15, "RPBE": 1.21}, "agreement": "The slab's 3 methods with dispersion span 0.10 eV, or 8% of r²SCAN+rVV10's value.", "zero_point_term_to_add_eV": {"r²SCAN+rVV10": -0.03}}, {"quantity": "saddle's energy from the gas", "definition": "The energy of saddle 1 less that of the reactants apart. It's negative where the saddle lies below the gas's level.", "eV": {"r²SCAN+rVV10": -1.07, "HSE06-D3(BJ)": -1.06, "rev-vdW-DF2": -0.86, "RPBE": 0.2}, "agreement": "The slab's 3 methods with dispersion agree on the sign, and span 0.21 eV, or 20% of r²SCAN+rVV10's value. RPBE, without dispersion, has the opposite sign to r²SCAN+rVV10.", "zero_point_term_to_add_eV": {"r²SCAN+rVV10": 0.0}}, {"quantity": "reverse barrier, out of an earlier well", "definition": "The energy of saddle 1 less that of intermediate 2. It's the largest such rise on the way back from the path's end. In RPBE, another of the path's saddles or minima gives a larger value, which is the one given. Intermediate 2 comes before the step's own change is complete, and from the path's end back to it the largest rise is only 0.09 eV in r²SCAN+rVV10.", "eV": {"r²SCAN+rVV10": 0.36, "HSE06-D3(BJ)": 0.33, "rev-vdW-DF2": 0.28, "RPBE": 0.23}, "agreement": "The slab's 3 methods with dispersion span 0.08 eV, or 22% of r²SCAN+rVV10's value.", "zero_point_term_to_add_eV": {"r²SCAN+rVV10": 0.0}}, {"quantity": "largest rise", "definition": "Each method's own largest rise from one state to a later one, between the reactants and the products, among the states that it calculated. In r²SCAN+rVV10 it's from the adsorbed complex to the products apart.", "eV": {"r²SCAN+rVV10": 1.44, "HSE06-D3(BJ)": 1.32, "rev-vdW-DF2": 1.3, "RPBE": 1.21}, "agreement": "The slab's 3 methods with dispersion span 0.14 eV, or 10% of r²SCAN+rVV10's value.", "zero_point_term_to_add_eV": {"r²SCAN+rVV10": -0.14}}, {"quantity": "adsorption energy", "definition": "The energy of the adsorbed complex less that of the reactants apart. It's negative where the gas binds. The value includes a change of the surface's own, in which O69–Ga81 parted. Places near the reacting sites were searched, and DFT also began from the lowest pose of a separate search over the whole face.", "eV": {"r²SCAN+rVV10": -2.32, "HSE06-D3(BJ)": -2.24, "rev-vdW-DF2": -2.01, "RPBE": -1.0}, "agreement": "The slab's 3 methods with dispersion agree on the sign, and span 0.31 eV, or 13% of r²SCAN+rVV10's value. RPBE, without dispersion, has the same sign as r²SCAN+rVV10.", "zero_point_term_to_add_eV": {"r²SCAN+rVV10": 0.03}}, {"quantity": "reaction energy", "definition": "The energy of the products apart less that of the reactants apart. It's negative where the step releases energy. The surface after was relaxed from this path's end, and may not be in its lowest form.", "eV": {"r²SCAN+rVV10": -0.88, "HSE06-D3(BJ)": -0.92, "rev-vdW-DF2": -0.71, "RPBE": -0.17}, "agreement": "The slab's 3 methods with dispersion agree on the sign, and span 0.21 eV, or 24% of r²SCAN+rVV10's value. RPBE, without dispersion, has the same sign as r²SCAN+rVV10.", "zero_point_term_to_add_eV": {"r²SCAN+rVV10": -0.11}}, {"quantity": "reaction energy to the lowest product found", "definition": "The same equation's energy, to the lowest product of a separate search over sites and conformers, which a learned potential proposed and DFT relaxed. No path to that product was calculated. This case's series take this value. Its route or site, before it relaxed: at an OH bonded to two Zn, with that group's own hydrogen. In it O94 is bonded to Ga106, Zn73 and Zn62; Ga106 is bonded to O94, O100, Cl109 and Cl108.", "eV": {"r²SCAN+rVV10": -0.97, "HSE06-D3(BJ)": -1.01, "rev-vdW-DF2": -0.83, "RPBE": -0.31}, "agreement": "The slab's 3 methods with dispersion agree on the sign, and span 0.18 eV, or 19% of r²SCAN+rVV10's value. RPBE, without dispersion, has the same sign as r²SCAN+rVV10."}, {"quantity": "reaction energy before anything leaves", "definition": "The energy of the path's end less that of the reactants apart.", "eV": {"r²SCAN+rVV10": -1.31, "HSE06-D3(BJ)": -1.31, "rev-vdW-DF2": -1.07, "RPBE": -0.03}, "agreement": "The slab's 3 methods with dispersion agree on the sign, and span 0.24 eV, or 18% of r²SCAN+rVV10's value.", "zero_point_term_to_add_eV": {"r²SCAN+rVV10": -0.07}}, {"quantity": "desorption energy of what leaves", "definition": "The energy of the products apart less that of the path's end. It includes the surface's relaxation afterwards, and no barrier to it was searched for.", "eV": {"r²SCAN+rVV10": 0.43, "HSE06-D3(BJ)": 0.38, "rev-vdW-DF2": 0.37, "RPBE": -0.14}, "agreement": "The slab's 3 methods with dispersion agree on the sign, and span 0.06 eV, or 14% of r²SCAN+rVV10's value. RPBE, without dispersion, has the opposite sign to r²SCAN+rVV10.", "zero_point_term_to_add_eV": {"r²SCAN+rVV10": -0.05}}], "rate_constants": {"about": "log₁₀ of rates in s⁻¹ over one saddle at one site, by harmonic transition-state theory. Each takes its method's energies, and r²SCAN+rVV10's quantum vibrations of the atoms that the zero-point terms cover, with those under 50 cm⁻¹ raised to that. The spread is that of the methods with dispersion. It isn't the whole error, since tunnelling, other paths, anharmonic motion and the other atoms' entropy are left out. None is given where a barrier is too low for the theory, or from a molecule that the method binds by under 3kT. They haven't been checked against measurements, and aren't rates of growth or etching.", "tables": [{"of": "From the adsorbed complex over saddle 1. The molecule can desorb instead, so this doesn't rank gases by how readily they react. The products lie above this saddle, so the whole step can be far slower.", "rates": [{"celsius": 100, "log10_per_second": {"r²SCAN+rVV10": -3.9, "HSE06-D3(BJ)": -2.9, "rev-vdW-DF2": -2.5, "RPBE": -3.3}, "spread_in_decades": 1.4}, {"celsius": 200, "log10_per_second": {"r²SCAN+rVV10": -0.4, "HSE06-D3(BJ)": 0.4, "rev-vdW-DF2": 0.7, "RPBE": 0.1}, "spread_in_decades": 1.1}, {"celsius": 300, "log10_per_second": {"r²SCAN+rVV10": 1.9, "HSE06-D3(BJ)": 2.5, "rev-vdW-DF2": 2.8, "RPBE": 2.3}, "spread_in_decades": 0.9}, {"celsius": 400, "log10_per_second": {"r²SCAN+rVV10": 3.5, "HSE06-D3(BJ)": 4.0, "rev-vdW-DF2": 4.2, "RPBE": 3.8}, "spread_in_decades": 0.7}]}, {"of": "Backwards from intermediate 2 over saddle 1. In RPBE another saddle or minimum gives a larger rise, so there the step is probably slower.", "rates": [{"celsius": 100, "log10_per_second": {"r²SCAN+rVV10": 7.6, "HSE06-D3(BJ)": 8.0, "rev-vdW-DF2": 8.7, "RPBE": null}, "spread_in_decades": 1.1}, {"celsius": 200, "log10_per_second": {"r²SCAN+rVV10": 8.7, "HSE06-D3(BJ)": 9.0, "rev-vdW-DF2": 9.6, "RPBE": null}, "spread_in_decades": 0.9}, {"celsius": 300, "log10_per_second": {"r²SCAN+rVV10": 9.4, "HSE06-D3(BJ)": 9.7, "rev-vdW-DF2": 10.1, "RPBE": null}, "spread_in_decades": 0.7}, {"celsius": 400, "log10_per_second": {"r²SCAN+rVV10": 9.9, "HSE06-D3(BJ)": 10.1, "rev-vdW-DF2": 10.5, "RPBE": null}, "spread_in_decades": 0.6}]}]}, "notes": ["Where two minima follow each other on the path, the saddle between them wasn't located. They can differ in conformation or in bonding.", "HSE06-D3(BJ)'s exact exchange is on VASP's coarser grid (PRECFOCK = Fast). "], "states": {"about": "All of these are r²SCAN+rVV10's, unless a key names another method. An atom's number is its place in the cell, and a bonded neighbour is any atom within about 1.3 times the sum of the covalent radii, which at a saddle can be a mere contact. Energies count from the surface before the step, with any arriving gas far away. An imaginary wavenumber is from DFT's curvature along a direction that the optimiser's model gave, so its size is roughly a lower limit. Stiff vibrations are the harmonic ones above 1300 cm⁻¹, of the atoms around the reacting bonds alone. A slab's gap and edges are those of the whole thin slab at its k-points, surface states and underside included, so they aren't the material's own. Where a molecule has no bound empty level, its LUMO is a state of its box. The dipole is the whole cell's, and is positive where its positive end is on top. Bader's charges are from VASP's smooth valence density, in basins that critic2 found, and in tests lay up to 0.23 e from those of our DFT code (about 6% of Si's, and 10% of H's). ", "in_order": [{"state": "the surface before the step", "is": "a minimum", "lengths_Å": {"O82–H96": 0.96}, "stiff_vibrations_per_cm": [3811], "bonded_neighbours_Å": {"O69": "Zn73 1.88, Ga81 1.91, Ga84 1.94", "O82": "H96 0.96, Ga84 1.95, In63 2.11", "H96": "O82 0.96"}, "bader_charges_e": {"O69": -1.25, "O82": -1.3, "H96": 0.66}, "gap_eV": {"r²SCAN+rVV10": 1.87, "HSE06-D3(BJ)": 3.01}, "band_edges_from_the_vacuum_eV": {"r²SCAN+rVV10": {"highest_filled": -5.86, "lowest_empty": -3.99}, "HSE06-D3(BJ)": {"highest_filled": -6.69, "lowest_empty": -3.68}}, "dipole_e_Å": -0.34}, {"state": "the arriving gas", "is": "a molecule of GaCl₃", "lengths_Å": {"Ga106–Cl108": 2.1}, "bonded_neighbours_Å": {"Ga106": "Cl109 2.10, Cl107 2.10, Cl108 2.10", "Cl108": "Ga106 2.10"}, "bader_charges_e": {"Ga106": 1.57, "Cl108": -0.52}, "homo_lumo_gap_eV": {"r²SCAN+rVV10": 5.63, "HSE06-D3(BJ)": 6.59}}, {"state": "the adsorbed complex", "is": "a minimum off the path, the lowest that was found with the gas whole, which may lie at another site", "energy_eV": -2.32, "lengths_Å": {"Ga106–Cl108": 2.32, "Ga106–O69": 1.82, "Cl108–Ga81": 2.32}, "stiff_vibrations_per_cm": [3508], "bonded_neighbours_Å": {"O69": "Ga106 1.82, Ga84 1.96, Zn73 1.91", "Ga81": "O66 1.82, O67 1.83, O79 1.87, Cl108 2.32", "Ga106": "O69 1.82, Cl109 2.15, Cl107 2.17, Cl108 2.32", "Cl108": "Ga81 2.32, Ga106 2.32"}, "bader_charges_e": {"O69": -1.26, "Ga81": 1.85, "Ga106": 1.69, "Cl108": -0.58, "sum over the atoms from the gas": -0.06}, "gap_eV": {"r²SCAN+rVV10": 1.78, "HSE06-D3(BJ)": 2.91}, "dipole_e_Å": -0.93, "other_bonds_since_the_reactants": "Ga81–Cl108 formed, and O69–Ga81 parted"}, {"state": "the path's start", "is": "a minimum", "energy_eV": -2.21, "lengths_Å": {"H96–Cl108": 3.84, "Ga106–O82": 3.42, "O82–H96": 0.98, "Ga106–O69": 1.9, "Ga106–Cl108": 2.16}}, {"state": "saddle 1", "is": "a saddle", "energy_eV": -1.07, "lengths_Å": {"H96–Cl108": 1.86, "Ga106–O82": 2.06, "O82–H96": 1.02, "Ga106–O69": 1.91, "Ga106–Cl108": 2.94}, "angles_deg": {"O82–H96–Cl108": 155, "Ga106–Cl108–H96": 50, "H96–O82–Ga106": 88, "Cl108–Ga106–O82": 66}, "stiff_vibrations_per_cm": [2738], "bonded_neighbours_Å": {"O69": "Ga106 1.91, Ga81 1.97, Ga84 2.09, Zn73 1.98", "O82": "H96 1.02, Ga84 2.01, Ga106 2.06, In63 2.29", "H96": "O82 1.02", "Ga106": "O69 1.91, O82 2.06, Cl107 2.12, Cl109 2.19", "Cl108": "none"}, "bader_charges_e": {"O69": -1.3, "O82": -1.31, "H96": 0.62, "Ga106": 1.73, "Cl108": -0.71}, "gap_eV": {"r²SCAN+rVV10": 1.79, "HSE06-D3(BJ)": 2.92}, "dipole_e_Å": -1.09}, {"state": "intermediate 1", "is": "a minimum", "energy_eV": -1.43, "lengths_Å": {"H96–Cl108": 1.89, "Ga106–O82": 1.96, "O82–H96": 1.03, "Ga106–O69": 1.89, "Ga106–Cl108": 4.0}}, {"state": "intermediate 2", "is": "a minimum", "energy_eV": -1.43, "lengths_Å": {"H96–Cl108": 1.85, "Ga106–O82": 1.96, "O82–H96": 1.04, "Ga106–O69": 1.89, "Ga106–Cl108": 3.94}, "stiff_vibrations_per_cm": [2432], "bonded_neighbours_Å": {"O69": "Ga106 1.89, Ga81 2.00, Ga84 2.17, Zn73 1.96", "O82": "H96 1.04, Ga106 1.96, Ga84 2.04, In63 2.29", "H96": "O82 1.04", "Ga106": "O69 1.89, O82 1.96, Cl109 2.11, Cl107 2.14", "Cl108": "none"}, "bader_charges_e": {"O69": -1.29, "O82": -1.3, "H96": 0.62, "Ga106": 1.73, "Cl108": -0.73}, "gap_eV": {"r²SCAN+rVV10": 1.92, "HSE06-D3(BJ)": 3.06}, "dipole_e_Å": -0.96}, {"state": "saddle 2", "is": "a saddle", "energy_eV": -1.22, "lengths_Å": {"H96–Cl108": 1.29, "Ga106–O82": 1.87, "O82–H96": 2.21, "Ga106–O69": 1.91, "Ga106–Cl108": 4.12}, "angles_deg": {"O82–H96–Cl108": 145, "Ga106–Cl108–H96": 4, "H96–O82–Ga106": 87, "Cl108–Ga106–O82": 53}, "stiff_vibrations_per_cm": [2778], "bonded_neighbours_Å": {"O69": "Ga106 1.91, Ga81 1.96, Ga84 2.21, Zn73 1.96", "O82": "Ga106 1.87, Ga84 1.92, In63 2.13", "H96": "Cl108 1.29", "Ga106": "O82 1.87, O69 1.91, Cl109 2.13, Cl107 2.15", "Cl108": "H96 1.29"}, "bader_charges_e": {"O69": -1.3, "O82": -1.28, "H96": 0.34, "Ga106": 1.74, "Cl108": -0.34}, "gap_eV": {"r²SCAN+rVV10": 1.84, "HSE06-D3(BJ)": 2.98}, "dipole_e_Å": -0.87}, {"state": "the path's end", "is": "a minimum", "energy_eV": -1.31, "lengths_Å": {"H96–Cl108": 1.31, "Ga106–O82": 1.86, "O82–H96": 3.01, "Ga106–O69": 1.9, "Ga106–Cl108": 4.07}, "stiff_vibrations_per_cm": [2510], "bonded_neighbours_Å": {"O69": "Ga106 1.90, Ga81 1.96, Ga84 2.24, Zn73 1.96", "O82": "Ga106 1.86, Ga84 1.90, In63 2.11", "H96": "Cl108 1.31", "Ga106": "O82 1.86, O69 1.90, Cl107 2.14, Cl109 2.16", "Cl108": "H96 1.31"}, "bader_charges_e": {"O69": -1.3, "O82": -1.28, "H96": 0.36, "Ga106": 1.75, "Cl108": -0.39}, "gap_eV": {"r²SCAN+rVV10": 1.85, "HSE06-D3(BJ)": 3.0}, "dipole_e_Å": -0.8}, {"state": "the surface after the step", "is": "a minimum", "lengths_Å": {"Ga106–O82": 1.86, "Ga106–O69": 1.91}, "bonded_neighbours_Å": {"O69": "Ga106 1.91, Ga81 1.96, Ga84 2.20, Zn73 1.94", "O82": "Ga106 1.86, Ga84 1.90, In63 2.10", "Ga106": "O82 1.86, O69 1.91, Cl107 2.13, Cl109 2.17"}, "bader_charges_e": {"O69": -1.29, "O82": -1.28, "Ga106": 1.75}, "gap_eV": {"r²SCAN+rVV10": 1.83, "HSE06-D3(BJ)": 2.96}, "band_edges_from_the_vacuum_eV": {"r²SCAN+rVV10": {"highest_filled": -6.77, "lowest_empty": -4.94}, "HSE06-D3(BJ)": {"highest_filled": -7.6, "lowest_empty": -4.64}}, "dipole_e_Å": -0.94}, {"state": "the leaving gas", "is": "a molecule of HCl", "lengths_Å": {"H96–Cl108": 1.28}, "stiff_vibrations_per_cm": [2972], "bonded_neighbours_Å": {"H96": "Cl108 1.28", "Cl108": "H96 1.28"}, "bader_charges_e": {"H96": 0.28, "Cl108": -0.28}, "homo_lumo_gap_eV": {"r²SCAN+rVV10": 7.8, "HSE06-D3(BJ)": 8.31}}]}, "structures": {"about": "Positions in Å of the reacting groups and the atoms that hold them, with the vacuum along +z. The slab is periodic in its plane, so two bonded atoms may be printed a cell apart. The minima and saddles are r²SCAN+rVV10's.", "the path's start": "In63 12.40 2.54 16.13; O69 10.15 6.67 17.08; Zn73 10.23 8.42 16.19; Ga81 8.31 6.36 16.41; O82 11.77 4.26 17.16; Ga84 11.02 5.28 15.73; H96 11.35 4.28 18.04; Ga106 10.51 6.90 18.93; Cl107 10.44 4.93 19.85; Cl108 12.45 7.86 18.91; Cl109 8.85 8.12 19.63", "saddle 1": "In63 12.31 2.63 16.09; O69 10.27 6.66 17.00; Zn73 10.17 8.59 16.55; Ga81 8.38 6.34 16.57; O82 11.89 4.64 17.10; Ga84 10.97 5.40 15.49; H96 12.86 4.95 17.09; Ga106 11.49 6.19 18.39; Cl107 10.79 5.14 20.09; Cl108 14.33 5.89 17.71; Cl109 12.11 8.26 18.71", "saddle 2": "In63 12.29 2.65 16.15; O69 10.13 6.63 17.08; Zn73 10.21 8.42 16.29; Ga81 8.31 6.36 16.39; O82 11.71 4.47 17.09; Ga84 10.98 5.31 15.53; H96 13.39 5.74 17.74; Ga106 10.67 5.34 18.38; Cl107 8.96 4.11 18.84; Cl108 14.64 6.02 17.55; Cl109 11.82 6.23 19.93", "the path's end": "In63 12.29 2.63 16.15; O69 10.12 6.64 17.10; Zn73 10.21 8.42 16.29; Ga81 8.31 6.36 16.38; O82 11.63 4.41 17.08; Ga84 10.99 5.29 15.53; H96 13.58 6.17 18.54; Ga106 10.68 5.34 18.37; Cl107 8.99 4.21 19.04; Cl108 14.63 6.15 17.75; Cl109 11.93 6.26 19.88"}, "run_times": ["search for the step's paths with the learned potential PET-MAD and D3(BJ) (109 atoms): 6,272 s on 16 vCPUs (AMD EPYC).", "first guesses at the step's saddles with the learned potential PET-MAD and D3(BJ) (109 atoms): 464 s on 16 vCPUs (AMD EPYC).", "searches for saddles and their ends with a learned potential, and not DFT, 3 runs (109 atoms): 60 to 305 s each on one shared H100.", "turning groups about their bonds, with no energies: 3 s on 4 vCPUs (AMD EPYC).", "relaxations with a learned potential, and not DFT, 2 runs (107 to 109 atoms): 37 to 60 s each on one shared H100.", "checks of the proposed structures with the learned potential PET-MAD and D3(BJ), 2 runs (109 atoms): 42 to 586 s each on 8 vCPUs (AMD EPYC).", "r²SCAN+rVV10 relaxation in VASP, with the learned potential PET-MAD choosing the steps, 11 runs (105 to 109 atoms): 822 to 5,609 s each on 32 vCPUs (AMD EPYC, Intel Xeon).", "r²SCAN+rVV10 single point in VASP, after a rough start in RPBE, 17 runs (105 to 109 atoms): 614 to 1,491 s each on 32 vCPUs (AMD EPYC, Intel Xeon).", "r²SCAN+rVV10 relaxation of a molecule in VASP, with the learned potential PET-MAD choosing the steps, 2 runs (2 to 4 atoms): 73 to 239 s each on 8 vCPUs (AMD EPYC, Intel Xeon).", "r²SCAN+rVV10 single point of a molecule in VASP, after a rough start in RPBE, 2 runs (2 to 4 atoms): 110 to 196 s each on 8 vCPUs (AMD EPYC, Intel Xeon).", "r²SCAN+rVV10 search for saddles and their ends in VASP, with the learned potential PET-MAD choosing the steps (109 atoms): 55,249 s on 32 vCPUs (AMD EPYC).", "search for the lowest product with the learned potential PET-MAD and D3(BJ) (109 atoms): 757 s on 16 vCPUs (AMD EPYC).", "rev-vdW-DF2 single point in VASP, after a rough start in RPBE, 8 runs (105 to 109 atoms): 440 to 1,674 s each on 16 vCPUs (AMD EPYC, Intel Xeon).", "RPBE single point in VASP, after a rough start in RPBE, 8 runs (105 to 109 atoms): 350 to 589 s each on 16 vCPUs (AMD EPYC, Intel Xeon).", "HSE06-D3(BJ) single point in VASP, after a rough start in RPBE, 8 runs (105 to 109 atoms): 811 to 2,078 s each on 32 vCPUs (AMD EPYC, Intel Xeon).", "rev-vdW-DF2 single point of a molecule in VASP, after a rough start in RPBE, 2 runs (2 to 4 atoms): 33 to 91 s each on 8 vCPUs (AMD EPYC).", "RPBE single point of a molecule in VASP, after a rough start in RPBE, 2 runs (2 to 4 atoms): 23 to 43 s each on 8 vCPUs (AMD EPYC).", "HSE06-D3(BJ) single point of a molecule in VASP, after a rough start in RPBE, 2 runs (2 to 4 atoms): 31 to 60 s each on 8 vCPUs (AMD EPYC).", "r²SCAN+rVV10 force constants by finite differences in VASP, 7 runs (105 to 109 atoms): 8,235 to 11,924 s each on 32 vCPUs (AMD EPYC, Intel Xeon).", "r²SCAN+rVV10 force constants by finite differences in VASP, 2 runs (2 to 4 atoms): 287 to 1,591 s each on 8 vCPUs (AMD EPYC)."]}